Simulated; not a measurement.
{"formula": "Rb2LiPbBr5", "space_group": "Cmc2_1", "property": "band gap", "method": {"name": "HSE06, without phonons or spin–orbit coupling, but for the values that name the coupling", "program": "dft", "known_error": "In our tests on ten halides of Tl or Pb, HSE06 without spin–orbit coupling missed the measured gap by 0.3 eV on average, either way."}, "notes": ["HSE06's band edges were sought on its k-mesh, at points where the ground state's bands lie at or near their edges, and where its own levels pointed to a narrower gap. So a place that symmetry doesn't fix is usually taken from those bands, and is only rough.", "The change that spin–orbit coupling makes to the gap is from HSE06 made self-consistent with it.", "In our tests on five halides of Tl or Pb, HSE06's gap with the coupling was 0.4 to 1.0 eV narrower than the measured one.", "Coordinates of k are in the reciprocal axes of the conventional cell."], "caution": "The crystal's structure or ground state is in some doubt; see the notes after the results.", "structure": {"cell": {"a": 4.516, "b": 19.106, "c": 13.858}, "sites": [["Rb", "4a", 0, 0.1072, 0], ["Rb", "4a", 0, 0.1274, 0.3585], ["Li", "4a", 0, 0.4539, 0.2578], ["Pb", "4a", 0, 0.1984, 0.662], ["Br", "4a", 0, 0.037, 0.6728], ["Br", "4a", 0, 0.2905, 0.0157], ["Br", "4a", 0, 0.3157, 0.3126], ["Br", "4a", 0, 0.3507, 0.6775], ["Br", "4a", 0, 0.4931, 0.9176]], "relaxed_in": "r²SCAN+rVV10", "starting_structure": "a calculated one from the Alexandria database"}, "values": {"band_gap_eV": 3.83, "gap_type": "indirect", "valence_top_at": "near k = (0.25, 1, 0)", "conduction_bottom_at": "zone-boundary point k = (0, 1, 0)", "least_direct_gap_eV": 3.9, "least_direct_gap_at": "zone-boundary point k = (0, 1, 0)", "band_gap_with_spin_orbit_eV": 3.3, "least_direct_gap_with_spin_orbit_eV": 3.38}, "ground_state": {"method": "r²SCAN+rVV10", "program": "dft", "energy_above_hull_meV_per_atom": 8, "band_gap_eV": 3.34, "band_gap_with_spin_orbit_eV": 2.82, "magnetic_order": "none"}, "notes_on_the_results": {"notes": ["The remaining notes are on the crystal's structure and ground state.", "The crystal's relaxation moved far from the starting structure."]}, "run_times": {"this_property": ["HSE06 single point with band energies, 2 runs (18 atoms, 10 k-points): 16 s (bands at 5 k-points) and 19 s (bands at 4 k-points) on 16 vCPUs (AMD EPYC).", "HSE06+SOC single point with band energies (18 atoms, 10 k-points, bands at 4 k-points): 2.2 min on 32 vCPUs (Intel Xeon).", "Together these used 79 vCPU-minutes."]}}